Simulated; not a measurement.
{"formula": "Rb2TlFeF6", "space_group": "P2_1/c", "property": "altermagnetism and spin splitting", "method": {"name": "r²SCAN+U (U = 2.5 eV on Fe)", "program": "dft", "known_error": "Its classing of a given order agreed with a second analysis for all 137 antiferromagnets in our tests, so it is as sure as the calculated order and structure."}, "notes": ["In the calculated order, spins are opposed in all of the Fe–Fe pairs at 6.35 Å and in none at 6.37 Å. The real crystal's pattern can be another.", "The values leave out spin–orbit coupling.", "The remaining notes are on the crystal's structure and ground state.", "In our tests on five chlorides and bromides, the gap in r²SCAN with a U was up to 1.5 eV too narrow. We have tested no fluoride, whose gap may be several eV too narrow.", "r²SCAN+U can choose the wrong magnetic order, or give one to a crystal that really has none."], "values": {"is_altermagnet": false, "largest_spin_moment_within_a_sphere_μB": 4.09, "best_other_order_less_best_altermagnet_meV_per_magnetic_atom": -1.7}, "structure": {"cell": {"a": 6.354, "b": 6.454, "c": 10.985, "beta": 124.83}, "sites": [["Rb", "4e", 0.2594, 0.0367, 0.7507], ["Tl", "2a", 0, 0, 0], ["Fe", "2d", 0.5, 0, 0.5], ["F", "4e", 0.218, 0.0274, 0.2918], ["F", "4e", 0.2885, 0.6745, 0.0344], ["F", "4e", 0.3771, 0.2451, 0.5458]], "relaxed_in": "r²SCAN+U (U = 2.5 eV on Fe)", "starting_structure": "a calculated one from the Alexandria database"}, "ground_state": {"method": "r²SCAN+U", "program": "dft", "energy_above_hull_meV_per_atom": 13, "magnetic_order": "antiferromagnetic"}, "notes_on_the_results": {"notes": ["It isn't an altermagnet, since a translation takes one spin's atoms to the other's, which makes the two spins' bands the same at every k-point. Of the orders that were searched, the best altermagnet lies 1.7 meV per Fe higher. That compares the best order of each sort on the structure and k-points of the search's rougher runs, and so leaves out what each gains by relaxing."]}}